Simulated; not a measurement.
{"formula": "Ca2BiNbO6", "space_group": "Cmc2_1", "property": "band gap under pressure", "method": {"name": "r²SCAN, from cells of slightly less and more volume with the shape and atoms relaxed, at 0 K", "program": "dft", "known_error": "In our tests of r²SCAN on nine mostly stiff crystals without moments, the gap's dE/d ln V was on average 1.0 eV from the measured one and its dE/dP 7 meV per GPa, though a soft crystal's error per GPa can be many times that."}, "notes": ["The slopes leave out spin–orbit coupling, which can change them.", "The remaining notes are on the crystal's structure and ground state.", "With spin–orbit coupling a gap in r²SCAN is usually too narrow, so it needn't be nearer the real one than the gap without."], "caution": "Some of these results are doubtful; see the notes after them.", "values": {"gap_slope_with_pressure_meV_per_GPa": -21.3, "gap_slope_with_log_volume_eV": 1.2, "least_direct_gap_slope_with_log_volume_eV": 0.91, "hydrostatic_bulk_modulus_GPa": 56.4}, "structure": {"cell": {"a": 8.998, "b": 12.129, "c": 5.645}, "sites": [["Ca", "8b", 0.197, 0.1044, 0], ["Bi", "4a", 0, 0.4127, 0.0168], ["Nb", "4a", 0, 0.186, 0.4606], ["O", "4a", 0, 0.0499, 0.3107], ["O", "4a", 0, 0.1849, 0.7907], ["O", "8b", 0.1518, 0.4943, 0.7553], ["O", "8b", 0.1643, 0.2528, 0.3299]], "relaxed_in": "r²SCAN", "starting_structure": "a calculated one from the Open Quantum Materials Database"}, "ground_state": {"method": "r²SCAN", "program": "dft", "energy_above_hull_meV_per_atom": 40, "band_gap_eV": 3.64, "band_gap_with_spin_orbit_eV": 3.24, "magnetic_order": "none"}, "notes_on_the_results": {"notes": ["With 2% less and more volume (steps of 0.02 in ln V), and the shape and atoms relaxed, the pressure changes by +1.25 and −1.01 GPa, which is a bulk modulus of 56.4 GPa. Each 1% of volume changes a by 0.26%, b by 0.61% and c by 0.12%.", "The r²SCAN gap changes by −27 meV when squeezed and by +21 meV when stretched, so dE/d ln V is 1.20 eV and dE/dP is −21.3 meV per GPa.", "The least direct gap changes by −21 meV when squeezed and by +15 meV when stretched, so its dE/d ln V is 0.91 eV and its dE/dP is −16.1 meV per GPa.", "A slope of under 1 eV in the volume is within the method's error, so even its sign is unsure.", "The remaining notes are on the crystal's structure and ground state.", "Without spin–orbit coupling, a wide gap in r²SCAN of an oxide of Bi is typically within about 10% of the measured edge of absorption."]}, "run_times": {"this_property": ["r²SCAN relaxation in a fixed cell, 6 runs (20 atoms, 120 k-points): from 18 s (3 steps) to 36 s (6 steps) on 16 vCPUs (AMD EPYC), summing to 2.7 min.", "r²SCAN single point with band energies, 3 runs (20 atoms, 36 k-points, bands at 54 k-points): 14 to 16 s each on 16 vCPUs (AMD EPYC), summing to 45 s.", "Together these used 55 vCPU-minutes."]}}